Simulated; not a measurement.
{"formula": "K4Ca(CN2)3", "space_group": "Im-3m", "property": "orbital make-up of the electronic states", "method": {"name": "r²SCAN, with Löwdin's projections of the states", "program": "our DFT code", "known_error": "In our tests on 61 crystals, our DFT code and VASP agreed within 0.05 eV on a centre and 1 point on a share nine times in ten, but another choice of orbitals often changes a share by 10 to 60% of itself, and typically moves a centre by 0.1 eV, or by 0.3 for an early metal's d and 0.7 for a metal's p."}, "notes": ["Our DFT code projects the states on free atoms' orbitals, made orthogonal by Löwdin's method, and our own script averages over energy, so counts and shares are approximate.", "A shell's centre is the mean energy of the middle 80% of its filled states, over all its element's atoms, and its marks are the means around their 10% and 90% points. Its count includes its share of the bonds, so a formally empty shell has one too.", "What a shell has below the lowest energy that is counted, as in the 2s bands of N, O and F, is left out, so its count can be short.", "Energies are from the valence-band top, and states are counted down to −12 eV, or −17 for K 3p. A shell may have gaps between its marks, so its centre is a mean and needn't be a level. Weight in a distant band can pull a mark far out, and the centre too.", "The shares of the highest filled and the lowest empty state are means over any states that are degenerate with them. Those within 0.3 eV can differ, since a flatter band nearby can outweigh that state.", "The rest of the states lies in shells that aren't named, such as most elements' outer s, or in no orbital, as between the atoms. Most metals' empty p shells aren't projected on, so their neighbours' counts and shares take in part of that weight.", "The empty d shell of Ca is projected on for the shares, and not for the counts.", "The d shell of Ca is wide enough to take in part of the neighbours' states, so its weight in the filled states can be too high.", "The remaining notes are on the crystal's structure and ground state.", "The gap in r²SCAN is typically 20 to 30% too narrow, by our tests."], "caution": "The crystal's structure or ground state is in some doubt; see the notes after the results.", "values": {"filled_shells": {"K 3p": {"electrons_per_atom": 6.0, "centre_eV": -12.6, "lower_mark_eV": -12.8, "upper_mark_eV": -12.5}, "C 2p": {"electrons_per_atom": 2.0, "centre_eV": -4.36, "lower_mark_eV": -4.7, "upper_mark_eV": -4.1}, "N 2p": {"electrons_per_atom": 4.1, "centre_eV": -2.67, "lower_mark_eV": -5.3, "upper_mark_eV": -0.3}}, "shares_within_0.3_eV_of_the_valence_band_top_percent": {"N 2p": 96, "the rest": 3}, "shares_within_0.3_eV_of_the_conduction_band_bottom_percent": {"Ca 3d": 64, "C 2p": 16, "N 2p": 8, "the rest": 11}, "shares_of_the_highest_filled_state_percent": {"N 2p": 98, "the rest": 2}, "shares_of_the_lowest_empty_state_percent": {"Ca 3d": 65, "C 2p": 18, "N 2p": 7, "the rest": 10}}, "structure": {"cell": {"a": 7.632}, "sites": [["K", "8c", 0.25, 0.25, 0.25], ["Ca", "2a", 0, 0, 0], ["C", "6b", 0, 0.5, 0.5], ["N", "12e", 0.3379, 0, 0]], "relaxed_in": "r²SCAN", "starting_structure": "a calculated one, made by putting other elements into a structure from the Materials Project or the Crystallography Open Database and relaxing it with the learned potential PET-OMat"}, "ground_state": {"method": "r²SCAN", "program": "our DFT code", "energy_above_hull_meV_per_atom": 41, "magnetic_order": "none"}, "notes_on_the_results": {"notes": ["The highest energy at which K 3p holds most of the states is −12.42 eV, and the next band begins 6.10 eV above that.", "The remaining notes are on the crystal's structure and ground state.", "The crystal lies 41 meV per atom above another structure of this formula, one from our own calculations in space group R-3m."]}, "run_times": {"this_property": ["Our DFT code, r²SCAN single point with density of states, 2 runs (14 atoms, 5×5×5 k-mesh, 11×11×11 k-mesh for the density of states): 9 s each on 16 vCPUs (Intel Xeon).", "Of these, the runs added for the analysis of the shells (methods run: r²SCAN) used 2.4 vCPU-minutes.", "Of these, the runs added for the analysis of the band edges (methods run: r²SCAN) used 2.4 vCPU-minutes.", "A calculation may also rest on runs that weren't added for it."]}}